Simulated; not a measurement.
{"formula": "GaAsO4", "space_group": "P3_121", "property": "the elastic constants, and the bulk, shear and Young's moduli", "method": {"name": "small strains, starting from the crystal as relaxed in r²SCAN+D3", "program": "our DFT code", "run_in": "r²SCAN+D3", "as_run": ["Our DFT code strained the relaxed crystal, in r²SCAN+D3."], "by_quantity": ["bulk modulus: r²SCAN+D3, Hill's mean"], "in_general": "The cell is strained slightly along each independent direction, its atoms are relaxed, and the elastic constants are read from the stresses, in the ground state's own method and magnetic order. The moduli are Hill's means for a dense polycrystal at 0 K. They say how a perfect crystal gives at first, and nothing of when it yields or breaks. Our DFT code, VASP or ABINIT gives the forces and stresses, and our own scripts fit the constants to them. Outside our DFT code they also relax the atoms, and they correct VASP's stress for its cutoff."}, "notes": ["Our DFT code strained the relaxed crystal, in r²SCAN+D3."], "values": {"bulk_modulus_in_GPa": 39, "shear_modulus_in_GPa": 23, "Young's_modulus_in_GPa": 57}, "structure": {"cell": {"a": 4.951, "c": 11.398}, "sites": [["Ga", "3a", 0.4485, 0, "1/3"], ["As", "3b", 0.4458, 0, "5/6"], ["O", "6c", 0.074, 0.6784, 0.2844], ["O", "6c", 0.0942, 0.7008, 0.796]], "relaxed_in": "r²SCAN+D3", "starting_structure": "a measured one from the Crystallography Open Database"}, "notes_on_the_results": {"notes": ["Elastic constants in GPa (atoms relaxed under strains of about 1%, x along a and y in the plane of a and b): C₁₁ = 56.5, C₁₂ = 24.2, C₁₃ = 25.3, C₃₃ = 105, C₄₄ = 28.0, C₁₄ = −1.8.", "A polycrystal, by Hill's mean: bulk modulus 39.4 GPa, shear modulus 22.8 GPa, Young's modulus 57.4 GPa, Poisson's ratio 0.26."]}, "run_times": {"this_calculation": ["Our DFT code, r²SCAN+D3 relaxation in a fixed cell for the elastic constants, 5 runs (18 atoms, 72 k-points): from 6 s (2 steps) to 21 s (6 steps) on 16 vCPUs (AMD EPYC), summing to 69 s."]}}